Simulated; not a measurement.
{"formula": "RbIF6", "space_group": "R-3", "property": "refractive index and optical absorption", "method": {"name": "r²SCAN by independent particles, moved to HSE06's gap, without excitons, local fields, phonons or spin–orbit coupling", "program": "dft", "known_error": "In our tests on 54 crystals with direct gaps over 1.2 eV, it missed the refractive index measured below the gap by 3% on average, while Abbe numbers were about a quarter too high, and absorption near the edge was often only half the measured."}, "notes": ["The onsets rest on HSE06's gap, which is too narrow in such halides, and leave out excitons, which lower a real edge and so take back part of that error. In our tests on five, that gap lay from 1.5 eV under the measured edge of absorption to 0.3 above it.", "Coordinates of k are in the reciprocal axes of the conventional cell.", "The remaining notes are on the crystal's structure and ground state.", "The gap of a halide in r²SCAN is typically 25 to 35% too narrow, by our tests.", "With spin–orbit coupling a gap in r²SCAN is usually too narrow, so it needn't be nearer the real one than the gap without."], "caution": "Some of these results are doubtful; see the notes after them.", "values": {"refractive_index_at_long_wavelengths": 1.66, "electronic_permittivity": 2.76, "refractive_index_at_589_nm": 1.7, "refractive_index_at_589_nm_by_polarisation": {"across c": 1.69, "along c": 1.7}, "birefringence_at_long_wavelengths": 0.018, "birefringence_at_589_nm": 0.014, "abbe_number": 26, "onset_of_direct_absorption_at_1_per_μm_eV": 5.26, "onset_above_band_gap_eV": 0.05, "onset_of_direct_absorption_at_10_per_μm_eV": 5.26, "direct_absorption_at_589_nm_per_μm": 0, "efficiency_of_an_ideal_solar_cell_0.5_μm_thick_by_direct_absorption_percent": 0.0}, "structure": {"cell": {"a": 7.73, "c": 7.822}, "sites": [["Rb", "3a", 0, 0, 0], ["I", "3b", 0, 0, 0.5], ["F", "18f", 0.0567, 0.2288, 0.6538]], "relaxed_in": "r²SCAN", "starting_structure": "a calculated one, made by putting other elements into a structure from the Materials Project or the Crystallography Open Database and relaxing it with the learned potential PET-OMat"}, "ground_state": {"method": "r²SCAN", "program": "dft", "energy_above_hull_meV_per_atom": 9, "magnetic_order": "none"}, "notes_on_the_results": {"notes": ["Every transition is moved up by 0.89 eV, which makes the least direct gap 5.26 eV, as in HSE06. The band gap in HSE06 is 5.20 eV, and without phonons nothing is absorbed between the two.", "The transition across r²SCAN's least direct gap, at the zone-boundary point k = (0.5, 0, 0.5), is allowed: its Kane energy 2|p|²/m is 1.06 eV, as a mean over polarisations (1.5 across c and 0.17 along c).", "Up to 12 eV, the mean ε₂, smoothed by 0.1 eV, has 5 peaks, of which the lowest in energy and the most prominent are 7.0 at 5.5 eV, 4.3 at 6.0 eV, 2.2 at 7.9 eV and 6.8 at 9.4 eV.", "Spin–orbit coupling, which is left out, narrows the least direct gap by 0.43 eV, and may move the onsets by as much."]}, "run_times": {"this_property": ["HSE06 single point with band energies (8 atoms, 54 k-points, bands at 3 k-points): 8 s on 16 vCPUs (AMD EPYC).", "r²SCAN single point with independent-particle optics (8 atoms, 128 k-points, 62 bands, k·p interpolation between the k-points): 14 s on 4 vCPUs (AMD EPYC).", "r²SCAN single point with independent-particle optics (8 atoms, 128 k-points, 1 k-point for the optics, 16 empty bands): 8 s on 4 vCPUs (Intel Xeon).", "Together these used 3.6 vCPU-minutes."]}}